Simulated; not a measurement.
{"series": "A molecule breaks one of a surface atom's bonds (the etchant: H₂O; the proton's relay: a group of the surface; the surface: amorphous Si₂N₂O with 1.7 NH₂, 3.4 OH and 3.4 NH per nm²; the site: 1; the atom's end groups: (OH); the atom's bonds to the solid: 3; the kind of bond: one to the solid)", "what_changes": "the bond", "about": "These values are gathered from the members' own records, and the series may have further members that aren't given here. A pair of members is compared in the methods that have both. The methods disagree on it if two put it in opposite orders, each by more than any stated margin, and it's otherwise too close to tell if one is within that margin. Signs are counted likewise. A percentage is null where the mean size is within the margin. Agreement between methods doesn't show that they're right.", "quantities": [{"quantity": "the adsorption energy, in eV", "methods_and_checks": ["Plane-wave PAW DFT on slabs in VASP 6.6.1, with no zero-point terms. A learned potential proposed the structures, r²SCAN+rVV10 converged them, and any other method is a single point on those. Where 17 saddles from the same search were set against experiments, mostly for small molecules on silicon and metals, r²SCAN+rVV10's energy from the gas was off by 0.38 eV on average (70% of their mean size), and too low in 16. Against seven measured activation energies of eliminations from silanes, halodisilanes and germanes in the gas, r²SCAN+rVV10 with zero-point terms was off by 0.18 eV on average (8%), and missed our mark on the changes between like reactions (0.28 eV off, or about 100% of their mean size). On those molecules ωB97M-V (7%) and CCSD(T) (5%) met our marks. The highest step of one atom's removal didn't predict the measured activation energies of eight whole etches of Si and SiO₂, and missed our mark. Three of those, all by halogens or their atoms, had a stage for which no path to a stable product was found, and the other five were off by 0.8 eV on average (about 80%). These checks, and any counts of repeated searches, are from calculations in our DFT code, another code. The quickest 26 of 28 steps that were searched afresh in both codes had the same sort of outcome, though in one a search found only a part of the path. Their r²SCAN+rVV10 barriers and other energies differed by a mean 0.018 eV (under 2%), and by at most 0.05 eV but for two reaction energies (0.13 and 0.28 eV), whose searches probably found different products. The other 2 weren't compared. RPBE has no dispersion term, so can put a state that dispersion binds, as it does a large adsorbed molecule, far too high. The methods' agreement is therefore also counted without it."], "members": [{"member": "to *NH (a back bond)", "note": "Its own record lists a doubt.", "r²SCAN+rVV10": -0.92, "HSE06-D3(BJ)": -0.87, "rev-vdW-DF2": -0.85, "RPBE": -0.3}, {"member": "to *O (a back bond)", "note": "Its own record lists a doubt.", "r²SCAN+rVV10": -0.92, "HSE06-D3(BJ)": -0.87, "rev-vdW-DF2": -0.85, "RPBE": -0.3}], "agreement": {"margin": 0.03, "all methods but RPBE": {"on_each_member's_sign": {"agree": 2, "disagree": 0}, "on_each_pair's_order": {"agree": 0, "disagree": 0, "too_close_to_tell": 1}}, "all methods": {"on_each_member's_sign": {"agree": 2, "disagree": 0}, "on_each_pair's_order": {"agree": 0, "disagree": 0, "too_close_to_tell": 1}}, "HSE06-D3(BJ) against r²SCAN+rVV10": {"on_each_member's_sign": {"agree": 2, "disagree": 0}, "on_each_pair's_order": {"agree": 0, "disagree": 0, "too_close_to_tell": 1}, "mean_difference": 0.05, "mean_absolute_difference_as_percent_of_the_mean_size": 5.4, "mean_absolute_difference_in_changes_between_members_as_percent_of_their_mean_size": null}, "rev-vdW-DF2 against r²SCAN+rVV10": {"on_each_member's_sign": {"agree": 2, "disagree": 0}, "on_each_pair's_order": {"agree": 0, "disagree": 0, "too_close_to_tell": 1}, "mean_difference": 0.07, "mean_absolute_difference_as_percent_of_the_mean_size": 7.6, "mean_absolute_difference_in_changes_between_members_as_percent_of_their_mean_size": null}, "RPBE against r²SCAN+rVV10": {"on_each_member's_sign": {"agree": 2, "disagree": 0}, "on_each_pair's_order": {"agree": 0, "disagree": 0, "too_close_to_tell": 1}, "mean_difference": 0.62, "mean_absolute_difference_as_percent_of_the_mean_size": 67.4, "mean_absolute_difference_in_changes_between_members_as_percent_of_their_mean_size": null}}}, {"quantity": "the reaction energy, in eV", "methods_and_checks": ["Plane-wave PAW DFT on slabs in VASP 6.6.1, with no zero-point terms. A learned potential proposed the structures, r²SCAN+rVV10 converged them, and any other method is a single point on those. Where 17 saddles from the same search were set against experiments, mostly for small molecules on silicon and metals, r²SCAN+rVV10's energy from the gas was off by 0.38 eV on average (70% of their mean size), and too low in 16. Against seven measured activation energies of eliminations from silanes, halodisilanes and germanes in the gas, r²SCAN+rVV10 with zero-point terms was off by 0.18 eV on average (8%), and missed our mark on the changes between like reactions (0.28 eV off, or about 100% of their mean size). On those molecules ωB97M-V (7%) and CCSD(T) (5%) met our marks. The highest step of one atom's removal didn't predict the measured activation energies of eight whole etches of Si and SiO₂, and missed our mark. Three of those, all by halogens or their atoms, had a stage for which no path to a stable product was found, and the other five were off by 0.8 eV on average (about 80%). These checks, and any counts of repeated searches, are from calculations in our DFT code, another code. The quickest 26 of 28 steps that were searched afresh in both codes had the same sort of outcome, though in one a search found only a part of the path. Their r²SCAN+rVV10 barriers and other energies differed by a mean 0.018 eV (under 2%), and by at most 0.05 eV but for two reaction energies (0.13 and 0.28 eV), whose searches probably found different products. The other 2 weren't compared. RPBE has no dispersion term, so can put a state that dispersion binds, as it does a large adsorbed molecule, far too high. The methods' agreement is therefore also counted without it."], "members": [{"member": "to *NH (a back bond)", "note": "Its own record lists a doubt. It's to the lowest product found. The path's own is -0.88 eV in r²SCAN+rVV10.", "r²SCAN+rVV10": -1.04, "HSE06-D3(BJ)": -0.89, "rev-vdW-DF2": -0.85, "RPBE": -0.27}, {"member": "to *O (a back bond)", "note": "Its own record lists a doubt. It's to the lowest product found. The path's own is -0.32 eV in r²SCAN+rVV10.", "r²SCAN+rVV10": -0.52, "HSE06-D3(BJ)": -0.41, "rev-vdW-DF2": -0.44, "RPBE": -0.15}], "agreement": {"margin": 0.03, "all methods but RPBE": {"on_each_member's_sign": {"agree": 2, "disagree": 0}, "on_each_pair's_order": {"agree": 1, "disagree": 0}}, "all methods": {"on_each_member's_sign": {"agree": 2, "disagree": 0}, "on_each_pair's_order": {"agree": 1, "disagree": 0}}, "HSE06-D3(BJ) against r²SCAN+rVV10": {"on_each_member's_sign": {"agree": 2, "disagree": 0}, "on_each_pair's_order": {"agree": 1, "disagree": 0}, "mean_difference": 0.13, "mean_absolute_difference_as_percent_of_the_mean_size": 16.7, "mean_absolute_difference_in_changes_between_members_as_percent_of_their_mean_size": 7.7}, "rev-vdW-DF2 against r²SCAN+rVV10": {"on_each_member's_sign": {"agree": 2, "disagree": 0}, "on_each_pair's_order": {"agree": 1, "disagree": 0}, "mean_difference": 0.135, "mean_absolute_difference_as_percent_of_the_mean_size": 17.3, "mean_absolute_difference_in_changes_between_members_as_percent_of_their_mean_size": 21.2}, "RPBE against r²SCAN+rVV10": {"on_each_member's_sign": {"agree": 2, "disagree": 0}, "on_each_pair's_order": {"agree": 1, "disagree": 0}, "mean_difference": 0.57, "mean_absolute_difference_as_percent_of_the_mean_size": 73.1, "mean_absolute_difference_in_changes_between_members_as_percent_of_their_mean_size": 76.9}}}]}